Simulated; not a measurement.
{"formula": "Tl3MnSb2Se6", "space_group": "C2/m", "property": "band gap", "method": {"name": "HSE06, without phonons or spin–orbit coupling", "program": "dft", "known_error": "In our tests HSE06 left no gap in two magnets that are measured to have one of about 1 eV or more."}, "notes": ["The calculation keeps the crystal's symmetry, so it could miss a gap that needs orbitals or charges to order, or atoms to pair.", "The remaining notes are on the crystal's structure and ground state.", "Without a U, r²SCAN+rVV10 can turn an insulating sulfide or selenide with moments into a metal, as r²SCAN did GaV₄S₈ in our tests, though most such metals had no gap in HSE06 either.", "r²SCAN+rVV10 can give a metal moments that are too large, or that the real one lacks, and can choose the wrong order."], "structure": {"cell": {"a": 7.044, "b": 12.178, "c": 7.753, "beta": 107.69}, "sites": [["Tl", "2a", 0, 0, 0], ["Tl", "4g", 0, 0.3283, 0], ["Mn", "2d", 0, 0.5, 0.5], ["Sb", "4h", 0, 0.1658, 0.5], ["Se", "4i", 0.2538, 0, 0.7101], ["Se", "8j", 0.2261, 0.3422, 0.7064]], "relaxed_in": "r²SCAN+rVV10", "starting_structure": "a calculated one from the Alexandria database"}, "values": {"band_gap_eV": 0.0}, "ground_state": {"method": "r²SCAN+rVV10", "program": "dft", "energy_above_hull_meV_per_atom": 15, "band_gap_eV": 0.0, "band_gap_with_spin_orbit_eV": 0.0, "magnetic_order": "ferromagnetic"}, "notes_on_the_results": {"notes": ["It isn't counted as a half-metal in HSE06: the minority spin has a gap of 0.96 eV, but the Fermi level lies at or beyond its lower edge.", "The remaining notes are on the crystal's structure and ground state.", "The ground state's Fermi level lies about 0.4 eV below a gap of about 0.5 eV, with 1 hole between them for every 12 atoms."]}, "run_times": {"this_property": ["HSE06 single point with band energies (12 atoms, 48 k-points, bands at 11 k-points, spin-polarised): 71 s on 16 vCPUs (AMD EPYC).", "HSE06 single point with band energies (12 atoms, 48 k-points, bands at 11 k-points, spin-polarised): 68 s on 32 vCPUs (Intel Xeon).", "PBEsol+U single point, 2 runs (12 atoms, 8 k-points, spin-polarised): 12 s each on 4 vCPUs (Intel Xeon).", "PBEsol+U search for the lowest filling of the orbitals (12 atoms, 8 k-points, spin-polarised, light settings): 11 s on 4 vCPUs (Intel Xeon).", "Together these used 58 vCPU-minutes."]}}